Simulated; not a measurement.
{"formula": "Ni3Cu", "space_group": "Cmmm", "property": "magnetic moments under pressure", "method": {"name": "r²SCAN, from cells of slightly less and more volume with the shape and atoms relaxed, at 0 K", "program": "dft", "known_error": "In our tests of r²SCAN on three strongly magnetic metals, the net moment's fall with pressure was within 12% of the measured one in two of them, but three times too small in YFe₂, and in 29 crystals whose d ln m/d ln V was 1 or more, another meta-GGA found no magnetic order in half, and typically differed by a factor of two in the rest."}, "notes": ["The remaining notes are on the crystal's structure and ground state.", "r²SCAN can give a metal moments that are too large, or that the real one lacks, and can choose the wrong order."], "caution": "Some of these results are doubtful; see the notes after them.", "values": {"log_moment_slope_with_log_volume": 0.92, "hydrostatic_bulk_modulus_GPa": 198}, "structure": {"cell": {"a": 2.531, "b": 4.129, "c": 8.272}, "sites": [["Ni", "2a", 0, 0, 0], ["Ni", "4l", 0, 0.5, 0.2464], ["Cu", "2d", 0, 0, 0.5]], "relaxed_in": "r²SCAN", "starting_structure": "a calculated one from the Materials Project"}, "ground_state": {"method": "r²SCAN", "program": "dft", "energy_above_hull_meV_per_atom": 97, "magnetic_order": "ferromagnetic", "kind_of_order_is_decided_in_this_method": false}, "notes_on_the_results": {"notes": ["With 2% less and more volume (steps of 0.02 in ln V), and the shape and atoms relaxed, in the same magnetic order, the pressure changes by +4.16 and −3.77 GPa, which is a bulk modulus of 198 GPa. Each 1% of volume changes a by 0.23%, b by 0.38% and c by 0.39%.", "The integral of the spin density's size, which is 0.60 μB per atom, changes by −1.86% when squeezed and by +1.82% when stretched, so d ln m/d ln V is 0.92. The net moment changes by −0.028 and +0.027 μB per formula unit.", "A small strain leads to a lower energy, so the structure may be unstable, and these results are for it with its symmetry kept.", "The remaining notes are on the crystal's structure and ground state.", "Another structure of this formula, one from Alexandria in space group R-3m, lies 71 meV per atom below the crystal.", "The magnetic order is undecided, since the lowest states are too close to rank with confidence."]}, "run_times": {"this_property": ["r²SCAN relaxation in a fixed cell, 8 runs (4 atoms, 5,488 k-points, spin-polarised): from 20 s to 70 s (both of those: 1 step) on 16 vCPUs, summing to 5.5 min."]}}